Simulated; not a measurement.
{"formula": "BeSiN2", "space_group": "Pna2_1", "property": "core-level shift in X-ray photoemission", "of": {"line": "Be 1s", "reference": "beryllium, in space group 194"}, "method": {"name": "r²SCAN without spin–orbit coupling, with a core electron taken out of one atom in a supercell of 64 atoms, and the valence electrons relaxed (ΔSCF). Our own script subtracts the reference crystal's result", "program": "VASP 6.6.1, with our DFT code and pydefect 0.10.1 for a charged supercell's images", "known_error": "In our tests on 31 lines of mostly covalent crystals with a gap and no oxygen or halogen, it missed the measured shifts by 0.3 eV on average, usually too high, and by about 0.9 in diamond, AlN and ZnS, while in ionic oxides most shifts were about 1 eV too high."}, "notes": ["The hole leaves the supercell charged. The screening part includes a correction of +0.60 eV for its periodic images, with the electrons' permittivity of 4.2 to 4.4 that our DFT code gives in r²SCAN.", "Counted from the valence band's top, as the known error's measurements of such crystals are too, a shift tells as much of that top as of the atom's charge. Counted from the Fermi level, as most spectra are, the line would lie higher by up to that top's real distance from the conduction band. The top is r²SCAN's, whose error differs between kinds of state, so a small shift between two crystals with unlike tops may be the functional's.", "A positive shift is a higher binding energy than the reference's. The initial-state part is from the level's depth in the ground state, and the screening part is positive where the hole is screened less well than in the reference. Satellites, vibrations and surfaces are left out.", "The level's depth is from the crystal's own cell, and the screening part from two runs of the supercell with the same settings, with the hole and without. There the hole's atom is a species of its own, and the others may have softer PAW files.", "The reference was calculated at its measured structure.", "The remaining notes are on the crystal's structure and ground state.", "The gap in r²SCAN is typically 20 to 30% too narrow, by our tests."], "structure": {"cell": {"a": 4.971, "b": 5.741, "c": 4.673}, "sites": [["Be", "4a", 0.083, 0.1252, 0], ["Si", "4a", 0.0851, 0.625, -0.0003], ["N", "4a", 0.0847, 0.1281, 0.3795], ["N", "4a", 0.079, 0.6221, 0.374]], "relaxed_in": "r²SCAN", "starting_structure": "a measured one from the Crystallography Open Database"}, "values": {"binding_energy_from_the_valence_band_top_eV": 110.4, "binding_energy_shift_eV": -1.4, "initial_state_part_eV": -3.13, "screening_part_eV": 1.73, "counted_from": "the valence band's top", "reference_counted_from": "the Fermi level"}, "ground_state": {"method": "r²SCAN", "program": "our DFT code", "energy_above_hull_meV_per_atom": 0, "magnetic_order": "none"}, "run_times": {"this_property": ["Our DFT code, r²SCAN DFPT permittivity and Born charges with their ground state (16 atoms, 72 k-points, 288-point k-mesh for the field's response in a reduced basis): 30 s on 16 vCPUs (AMD EPYC).", "pydefect, image-charge correction: 2 s on 4 vCPUs (AMD EPYC).", "Its runs, timed or not, include those on its reference."]}}